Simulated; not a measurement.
{"formula": "Fr2NaEuF6", "space_group": "Fm-3m", "property": "Bader charges", "method": {"name": "r²SCAN, with Bader's analysis of the density", "program": "our DFT code", "known_error": "In our tests on over 100 crystals, our DFT code's and VASP's mean charges of an element differed by 0.01 e in the median, and by about 0.3 e at most, in perchlorates, where our DFT code's match a calculation with all the electrons."}, "notes": ["A Bader charge is not an oxidation state: in a salt it's usually smaller, and in an alloy it also counts how the atoms share the space.", "Our own script averages the atoms' charges, and gives any maximum of the density on a bond between two like atoms of a non-metal or metalloid to those atoms.", "The values leave out spin–orbit coupling.", "The remaining notes are on the crystal's structure and ground state.", "Nearly all the compounds of Fr from which the hull is built are copies of like elements' compounds, so a missing competing phase is likelier than usual.", "r²SCAN puts Eu's filled 4f levels too high, which narrows the gap of a compound of divalent Eu or closes it, and its volume can be 5% too small. It also binds trivalent Eu too weakly, by about 0.6 eV for each Eu atom beyond its usual error, in our test against measurement.", "Beside the open 4f shell of trivalent Ce, Eu or Yb, the gap in r²SCAN usually opens at the 4f levels, and was 4 to 8 times too narrow in our tests on five oxides.", "With spin–orbit coupling a gap in r²SCAN is usually too narrow, so it needn't be nearer the real one than the gap without.", "r²SCAN can choose the wrong magnetic order, or give one to a crystal that really has none."], "caution": "The crystal's structure or ground state is in some doubt; see the notes after the results.", "structure": {"cell": {"a": 9.207}, "sites": [["Fr", "8c", 0.25, 0.25, 0.25], ["Na", "4a", 0, 0, 0], ["Eu", "4b", 0.5, 0.5, 0.5], ["F", "24e", 0.257, 0, 0]], "relaxed_in": "r²SCAN", "starting_structure": "a guess, made by putting other elements into another crystal's structure, with its cell estimated from like compounds, by learned potentials and a fit to DFT's volumes"}, "values": {"mean_charges_e": {"Fr": 0.93, "Na": 0.91, "Eu": 2.24, "F": -0.84}, "mean_basin_volumes_Å3": {"Fr": 36.5, "Na": 8.5, "Eu": 14.8, "F": 16.5}}, "ground_state": {"method": "r²SCAN", "program": "our DFT code", "energy_above_hull_meV_per_atom": 0, "magnetic_order": "ferromagnetic", "kind_of_order_is_decided_in_this_method": false}, "notes_on_the_results": {"notes": ["The remaining notes are on the crystal's structure and ground state.", "Its Eu has a moment of about 6 μB, which marks it as trivalent, or nearly so. The real trivalent ion has no moment in its ground state, since its orbital moment, which is left out here, cancels its spin. r²SCAN also puts its one empty majority-spin 4f level at or just above the Fermi level, which closes any real gap or makes it far too narrow.", "The magnetic order is undecided, since the lowest states are too close to rank with confidence.", "A distortion to a lower symmetry strains the crystal by up to 0.5% and shifts atoms by up to 0.02 Å, which is averaged out in the structure that is given."]}, "run_times": {"this_property": ["Our DFT code, r²SCAN single point with Bader charges (10 atoms, 6×6×6 k-mesh, spin-polarised): 26 s on 4 vCPUs (AMD EPYC)."]}}